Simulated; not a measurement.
{"series": "Guests put into the same voids of amorphous Ti₃₈B₂₅N₃₇, in which only the guest changes", "guest": "La", "host": "amorphous Ti₃₈B₂₅N₃₇", "what": "One extra La atom, put in turn into each cell's roomiest void and the roomiest that lies 4.5 Å or more from that, and the lowest way that was found out of the place in which it comes to rest. That can be the site of a host atom, which it has pushed away. These are single hops, often uphill or with neighbours moving too, and not a path across the film.", "method": "Plane-wave PAW DFT in our DFT code, in neutral cells at the host's own lattice, with a Gaussian smearing of 0.1 eV and no vibrational terms. r²SCAN relaxed the atoms to about 0.025 eV/Å, and ran climbing-image elastic bands to 0.06, at the one k-point (¼, ¼, ¼) and without the program's default test that a top has only one unstable direction. Its energies are single points with a search for lower electronic states, on a shifted 2×2×2 mesh, with a smooth cutoff centred on 510 eV, and are extrapolated to no smearing. PBEsol and RPBE have the same structures, scaled to the host's volume in that functional, with no relaxation or search of their own, so a very low barrier can come out negative. They start from r²SCAN's state, or for a foreign guest from V to Ni afresh, with a moment on it.", "search": "The learned potential PET-MAD-S 1.6 let the guest fall, up to six times, to any lower state that it found within 2 Å or behind a barrier under 0.3 eV. It then pulled it in up to 16 directions until it rested in a well 2 Å or more away, and relaxed up to six of those paths. r²SCAN ran up to four of the lowest. From r²SCAN's start, another learned potential then made bands to up to 32 points around the guest, and r²SCAN ran up to three of the lowest. Where r²SCAN met a lower start, both searches proposed again from there, for up to six rounds in all. r²SCAN's lowest band from the last start that moves the guest 1.8 Å or more is given, with any that ends in a well preferred.", "definitions": "The solution energy is the cell's with the guest, less the host's and that of an atom of the guest's element. Where the host relaxed to a lower state once the guest was taken out, that state is the reference (host_settled_by_eV). The barrier is the path's top over its start, and the top over the element is the sum of those two. Any settling of the glass along the path counts in its top and end. An element's reference is its crystal, relaxed in each functional: double hexagonal close-packed La. A rate is (kT/h) exp(−barrier/kT), with that prefactor assumed, for a guest that is already at the start. It ignores the hop back, and so is no rate of diffusion. Neighbours lie within 0.45 Å of the sum of the two covalent radii. Charges and volumes are Bader's, and are null where the program warned of unstable basins at or beside the guest, and for Be, whose charges proved erratic. Moments are Hirshfeld's, and in a host that is otherwise no magnet a small one on the cell alone may be an artefact. atoms_near lists those within 3.6 Å of the guest, by their x, y and z from it in Å. band is at the one k-point, and gives each image's distance of the guest from its start in Å, and its energy in eV. Of the other bands, an unfinished one was usually stopped as too high, so its top is no saddle, and one to no well ends under 0.05 eV below its top. band's_warnings are the program's own codes. estimated_change_at_a_relaxed_volume_eV comes from the pressures and the bulk modulus, and isn't included in any value.", "lab_check": "This missed its check. It rests on three loose measurements of Cu's activation energy, with a mark of 25% on average. The last probably includes the energy of solution, and our mean top over the element is 58% under it. We found no value that we could use for amorphous Ta–N, Ta–Si–N, Ti–Si–N, W–N or a carbide. In 32 scored cases in metallic glasses the same barrier was on average 53% off, and too low in all. So these single hops' barriers and rates shouldn't be taken for those of long-range diffusion. No solution energy was checked.", "known_errors": "Sites differ, so in nitrides and carbides a case's mean solution energy has a standard error of about 0.24 eV (34% of its typical size), and its mean barrier one of 0.23 eV (18%). In other hosts those are 0.16 eV (26%) and 0.18 eV (16%). A missed path leaves a barrier too high, and a missed site leaves a solution energy too high and usually its barrier too low. A settling of the glass that no run exposed counts as binding, and leaves a solution energy too low. The later rounds of the search lowered the first round's top by over 0.1 eV in 161 of 791 voids. In 5% of hops the motion across the top is chiefly the host's, so the barrier of the guest's own step may differ. In 15 cases, a search twice as hard from another seed moved 90 solution energies by a mean of 0.24 eV (31% of their mean size): 22 down and 14 up by over 0.1 eV, and at worst by 2.0. It moved 88 barriers by a mean of 0.29 eV (22% of their mean size): 22 down and 24 up by over 0.1 eV, and at worst by 2.5. It moved those 15 cases' mean barriers by a mean of 0.16 eV (12% of their mean size). Going from the one k-point to the mesh moved 1309 barriers of voids and vacancies by a mean of 0.05 eV (5% of their mean size), and a 3×3×3 mesh then moved 16 voids' barriers by a mean of 0.02 eV (1% of their mean size). VASP's r²SCAN, on the same structures, differed from 23 barriers by a mean of 0.005 eV (0.5% of their mean size). The test of a top's order left 13 voids' barriers unchanged, 12 of them in metallic glasses. Three more, in trial cells of nitrides, gave no comparison, as the repeat found a lower start. No larger cell was tried.", "the_host": {"cells": "3 periodic cells with no surface, chosen from four or five for a low energy and no strong Bragg peak, though so small a cell can be partly ordered or demixed. Learned potentials quenched them from the melt (NEP89, under 1 GPa, at about 7 and 8 K/ps; PET-MAD-S 1.6 at about 300 K/ps), with springs to keep hot anions from pairing. The learned PET-MAD-S 1.6 annealed each briefly and kept whichever of 400 or more local disturbances, swaps of unlike atoms among them, lowered it, and r²SCAN relaxed it to about zero stress. Such a glass can still settle further, and a deposited film can be more porous, less pure or crystalline.", "atoms_in_a_cell": {"B": 30, "N": 45, "Ti": 45}, "in_r²SCAN_without_spin": {"density_g_cm3": 4.27, "one_cell's_rough_bulk_modulus_GPa": 180, "states_at_the_Fermi_level_per_eV_and_atom": 0.31, "mean_Bader_charges_e": {"B": 0.27, "N": -1.88, "Ti": 1.7}}}, "over_the_voids": {"solution_energy_eV": {"count": 6, "mean": {"RPBE": -0.01}, "r²SCAN's_range": [-1.37], "r²SCAN's_standard_error": 0.43, "methods'_agreement_beyond_0.05_eV": {"on_each_member's_sign": {"agree": 5, "disagree": 1}, "on_each_pair's_order": {"agree": 14, "disagree": 1}}}, "barrier_eV": {"count": 5, "mean": {"r²SCAN": 2.15, "PBEsol": 2.02, "RPBE": 1.92}, "r²SCAN's_range": [2.94], "r²SCAN's_standard_error": 0.31, "methods'_agreement_beyond_0.05_eV": {"on_each_member's_sign": {"agree": 5, "disagree": 0}, "on_each_pair's_order": {"agree": 10, "disagree": 0}}}, "top_over_the_element_eV": {"count": 5, "mean": {"r²SCAN": 2.02, "PBEsol": 1.54, "RPBE": 1.93}, "r²SCAN's_range": [1.22], "r²SCAN's_standard_error": 0.27, "methods'_agreement_beyond_0.05_eV": {"on_each_member's_sign": {"agree": 5, "disagree": 0}, "on_each_pair's_order": {"agree": 7, "disagree": 2, "too_close_to_tell": 1}}}}, "voids": [{"cell": 1, "solution_energy_eV": {"r²SCAN": -0.12, "PBEsol": -0.35, "RPBE": 0.12}, "barrier_eV": {"r²SCAN": 1.97, "PBEsol": 1.59, "RPBE": 1.58}, "top_over_the_element_eV": {"r²SCAN": 1.85, "PBEsol": 1.24, "RPBE": 1.7}, "end_over_start_eV": {"r²SCAN": 0.99, "PBEsol": 0.5, "RPBE": 0.61}, "log10_of_the_hop's_rate_per_s": {"100 °C": {"r²SCAN": -13.7, "PBEsol": -8.6, "RPBE": -8.5, "spread": 5.2}, "400 °C": {"r²SCAN": -1.6, "PBEsol": 1.2, "RPBE": 1.3, "spread": 2.9}}, "in_r²SCAN": {"start's_distance_from_the_void_Å": 1.3, "at_the_start": {"neighbours": {"B": {"count": 1, "shortest_Å": 3.35, "mean_Å": 3.35}, "N": {"count": 8, "shortest_Å": 2.26, "mean_Å": 2.67}, "Ti": {"count": 12, "shortest_Å": 2.77, "mean_Å": 3.47}}, "charge_e": 1.83, "volume_Å³": 17.8, "moment_μB": 0.0, "cell's_moment_μB": 0.8, "atoms_near": "N 1.22 -1.77 -0.69; N -1.53 1.60 -1.21; N 1.60 1.04 -1.67; N -2.14 0.68 1.30; N -2.06 -1.63 -0.76; N 0.97 1.45 2.11; Ti -0.90 2.14 1.51; N -1.04 -2.10 1.78; Ti -0.70 -2.93 -0.07; N 0.54 3.00 0.28; Ti -3.13 0.02 -0.42; Ti 2.75 -0.57 -1.47; Ti 0.26 2.69 -1.76; N -0.38 -0.55 -3.16; B 1.33 2.71 1.45; Ti 2.32 0.12 2.58; N 1.63 -1.69 2.62; Ti -1.82 0.84 -2.94; N 3.44 -0.38 0.85"}, "host_atoms_displaced_over_1_Å_at_the_start": {"Ti": 2}, "rise_in_the_cell's_pressure_on_insertion_GPa": 1.34, "estimated_change_at_a_relaxed_volume_eV": {"solution_energy": -0.04, "barrier": -0.1}, "at_the_top": {"neighbours": {"B": {"count": 1, "shortest_Å": 2.8, "mean_Å": 2.8}, "N": {"count": 5, "shortest_Å": 2.37, "mean_Å": 2.46}, "Ti": {"count": 10, "shortest_Å": 2.98, "mean_Å": 3.23}}, "charge_e": 1.55, "volume_Å³": 18.8, "moment_μB": 0.0}, "moving_most_across_the_top": "Ti, 3.3 Å from the guest", "at_the_end": {"neighbours": {"B": {"count": 2, "shortest_Å": 2.65, "mean_Å": 2.97}, "N": {"count": 5, "shortest_Å": 2.4, "mean_Å": 2.49}, "Ti": {"count": 11, "shortest_Å": 3.02, "mean_Å": 3.35}}, "charge_e": 1.56, "volume_Å³": 19.1, "moment_μB": 0.0}, "jump_Å": 2.21, "neighbours_left_behind": 8, "other_atoms_that_moved_over_1_Å": ["Ti 2.3", "N 1.5", "N 1.3", "Ti 1.0"], "band": [[0.0, 0.0], [0.0, 0.53], [0.2, 0.52], [0.3, 0.57], [0.7, 1.29], [1.5, 1.85], [1.6, 1.86], [1.9, 2.01], [2.1, 1.33], [2.2, 1.28], [2.2, 1.08]], "moved_with_spin": false, "rise_in_the_cell's_pressure_from_start_to_top_GPa": 1.18}}, {"cell": 1, "doubts": ["Some of these results are doubtful; see the notes after them."], "solution_energy_eV": {"r²SCAN": -1.15, "PBEsol": -1.82, "RPBE": -0.93}, "barrier_eV": {"r²SCAN": 2.94, "PBEsol": 2.77, "RPBE": 2.7}, "top_over_the_element_eV": {"r²SCAN": 1.79, "PBEsol": 0.95, "RPBE": 1.77}, "end_over_start_eV": {"r²SCAN": 1.2, "PBEsol": 1.18, "RPBE": 0.97}, "log10_of_the_hop's_rate_per_s": {"100 °C": {"r²SCAN": -26.9, "PBEsol": -24.5, "RPBE": -23.6, "spread": 3.3}, "400 °C": {"r²SCAN": -8.9, "PBEsol": -7.6, "RPBE": -7.1, "spread": 1.8}}, "in_r²SCAN": {"start's_distance_from_the_void_Å": 1.3, "at_the_start": {"neighbours": {"B": {"count": 3, "shortest_Å": 2.68, "mean_Å": 2.73}, "N": {"count": 5, "shortest_Å": 2.6, "mean_Å": 2.66}, "Ti": {"count": 11, "shortest_Å": 2.93, "mean_Å": 3.59}}, "charge_e": 1.61, "volume_Å³": 20.3, "moment_μB": 0.0}, "host_atoms_displaced_over_1_Å_at_the_start": {"B": 1, "N": 3, "Ti": 1}, "rise_in_the_cell's_pressure_on_insertion_GPa": 0.95, "estimated_change_at_a_relaxed_volume_eV": {"solution_energy": -0.02, "barrier": -0.06}, "at_the_top": {"neighbours": {"B": {"count": 3, "shortest_Å": 2.84, "mean_Å": 3.04}, "N": {"count": 4, "shortest_Å": 2.63, "mean_Å": 2.8}, "Ti": {"count": 9, "shortest_Å": 2.91, "mean_Å": 3.39}}, "charge_e": 1.26, "volume_Å³": 23.4, "moment_μB": 0.0}, "moving_most_across_the_top": "Ti, 2.9 Å from the guest", "at_the_end": {"neighbours": {"B": {"count": 7, "shortest_Å": 2.66, "mean_Å": 3.0}, "N": {"count": 3, "shortest_Å": 2.54, "mean_Å": 2.73}, "Ti": {"count": 10, "shortest_Å": 2.94, "mean_Å": 3.73}}, "charge_e": 1.59, "volume_Å³": 22.5, "moment_μB": 0.0}, "jump_Å": 2.26, "neighbours_left_behind": 12, "other_atoms_that_moved_over_1_Å": ["Ti 2.1", "B 1.5"], "band": [[0.0, 0.0], [0.7, 0.15], [0.7, 0.51], [0.7, 1.46], [0.6, 1.83], [0.8, 2.24], [1.0, 2.46], [1.1, 2.96], [1.1, 1.8], [1.6, 1.38], [2.3, 1.24]], "proposed_paths_that_gave_no_band": 1, "moved_with_spin": false, "rise_in_the_cell's_pressure_from_start_to_top_GPa": 0.97}, "notes_on_the_results": {"doubts": ["The motion across the top is chiefly that of other atoms, so the barrier of the hopping atom's own step may differ."]}}, {"cell": 2, "took_the_site_of_a_host_atom": "Ti", "no_barrier": "The search confirmed no path to another well. That sets no bound on its barrier.", "solution_energy_eV": {"r²SCAN": -0.23, "PBEsol": -0.74, "RPBE": -0.13}, "in_r²SCAN": {"start's_distance_from_the_void_Å": 1.8, "at_the_start": {"neighbours": {"B": {"count": 3, "shortest_Å": 2.64, "mean_Å": 2.94}, "N": {"count": 6, "shortest_Å": 2.51, "mean_Å": 2.65}, "Ti": {"count": 12, "shortest_Å": 3.28, "mean_Å": 3.47}}, "charge_e": 1.68, "volume_Å³": 19.1, "moment_μB": 0.0, "cell's_moment_μB": 0.4}, "host_atoms_displaced_over_1_Å_at_the_start": {"B": 1, "N": 1, "Ti": 2}, "rise_in_the_cell's_pressure_on_insertion_GPa": 3.1, "estimated_change_at_a_relaxed_volume_eV": {"solution_energy": -0.2}}}, {"cell": 2, "solution_energy_eV": {"r²SCAN": -1.37, "PBEsol": -1.54, "RPBE": -1.32}, "barrier_eV": {"PBEsol": 2.53, "RPBE": 2.45}, "top_over_the_element_eV": {"r²SCAN": 1.22, "PBEsol": 0.99}, "end_over_start_eV": {"r²SCAN": 2.43, "PBEsol": 2.31, "RPBE": 2.39}, "log10_of_the_hop's_rate_per_s": {"100 °C": {"r²SCAN": -22.0, "PBEsol": -21.3, "RPBE": -20.2, "spread": 1.8}, "400 °C": {"r²SCAN": -6.2, "PBEsol": -5.8, "RPBE": -5.2, "spread": 1.0}}, "in_r²SCAN": {"start's_distance_from_the_void_Å": 1.2, "at_the_start": {"neighbours": {"B": {"count": 5, "shortest_Å": 2.72, "mean_Å": 2.98}, "N": {"count": 5, "shortest_Å": 2.29, "mean_Å": 2.5}, "Ti": {"count": 12, "shortest_Å": 3.28, "mean_Å": 3.56}}, "charge_e": 1.83, "volume_Å³": 18.4, "moment_μB": 0.0}, "host_atoms_displaced_over_1_Å_at_the_start": {"Ti": 1}, "rise_in_the_cell's_pressure_on_insertion_GPa": 5.2, "estimated_change_at_a_relaxed_volume_eV": {"solution_energy": -0.57, "barrier": -0.14}, "at_the_top": {"neighbours": {"B": {"count": 2, "shortest_Å": 2.68, "mean_Å": 2.75}, "N": {"count": 5, "shortest_Å": 2.39, "mean_Å": 2.44}, "Ti": {"count": 10, "shortest_Å": 3.16, "mean_Å": 3.53}}, "charge_e": 1.87, "volume_Å³": 18.6, "moment_μB": 0.0}, "moving_most_across_the_top": "the guest", "at_the_end": {"neighbours": {"B": {"count": 5, "shortest_Å": 2.78, "mean_Å": 2.99}, "N": {"count": 7, "shortest_Å": 2.41, "mean_Å": 2.63}, "Ti": {"count": 10, "shortest_Å": 3.15, "mean_Å": 3.44}}, "charge_e": 1.85, "volume_Å³": 17.9, "moment_μB": 0.0}, "jump_Å": 2.2, "neighbours_left_behind": 11, "other_atoms_that_moved_over_1_Å": ["Ti 2.4"], "band": [[0.0, 0.0], [0.0, 0.19], [0.2, 0.78], [0.2, 1.91], [0.3, 2.54], [0.3, 2.72], [0.3, 2.29], [0.8, 2.44], [1.6, 2.75], [2.2, 2.56], [2.2, 2.5]], "moved_with_spin": false, "rise_in_the_cell's_pressure_from_start_to_top_GPa": 0.59}}, {"cell": 3, "barrier_eV": {"PBEsol": 1.22, "RPBE": 0.91}, "end_over_start_eV": {"RPBE": 0.36}, "log10_of_the_hop's_rate_per_s": {"100 °C": {"r²SCAN": -2.3, "PBEsol": -3.6, "RPBE": 0.6, "spread": 4.2}, "400 °C": {"r²SCAN": 4.7, "PBEsol": 4.0, "RPBE": 6.3, "spread": 2.3}}, "in_r²SCAN": {"start's_distance_from_the_void_Å": 0.7, "at_the_start": {"neighbours": {"B": {"count": 4, "shortest_Å": 2.55, "mean_Å": 2.71}, "N": {"count": 6, "shortest_Å": 2.25, "mean_Å": 2.56}, "Ti": {"count": 10, "shortest_Å": 2.6, "mean_Å": 3.35}}, "charge_e": 1.52, "volume_Å³": 16.8, "moment_μB": 0.0, "atoms_near": "N -0.14 1.74 -1.43; N 0.41 -2.05 -0.93; N 1.14 -0.43 2.24; B -0.26 -0.53 2.49; B -1.31 -1.59 1.58; Ti 1.81 1.84 -0.28; N -1.08 2.07 1.24; N -2.73 0.13 -0.20; B -0.65 0.83 -2.54; Ti 1.12 -2.43 1.02; N 2.16 0.64 -1.83; B -2.60 -1.26 0.44; Ti -2.07 2.11 -0.71; Ti -2.36 0.64 1.96; Ti -0.13 -1.63 -2.84; B -0.03 3.07 1.41; Ti -1.34 -3.10 -0.33; B 1.56 -2.75 -1.40; Ti -2.72 -0.43 -2.22"}, "host_atoms_displaced_over_1_Å_at_the_start": {"B": 1, "N": 1, "Ti": 1}, "rise_in_the_cell's_pressure_on_insertion_GPa": 4.25, "estimated_change_at_a_relaxed_volume_eV": {"solution_energy": -0.38, "barrier": -0.27}, "at_the_top": {"neighbours": {"B": {"count": 4, "shortest_Å": 2.55, "mean_Å": 2.72}, "N": {"count": 4, "shortest_Å": 2.3, "mean_Å": 2.62}, "Ti": {"count": 10, "shortest_Å": 2.62, "mean_Å": 3.43}}, "charge_e": 1.49, "volume_Å³": 19.3, "moment_μB": 0.0}, "moving_most_across_the_top": "the guest", "at_the_end": {"neighbours": {"B": {"count": 6, "shortest_Å": 2.7, "mean_Å": 2.92}, "N": {"count": 4, "shortest_Å": 2.37, "mean_Å": 2.57}, "Ti": {"count": 9, "shortest_Å": 2.97, "mean_Å": 3.35}}, "charge_e": 1.5, "volume_Å³": 19.1, "moment_μB": 0.0}, "jump_Å": 2.56, "neighbours_left_behind": 11, "other_atoms_that_moved_over_1_Å": ["B 1.4", "N 1.3", "Ti 1.2", "N 1.1"], "band": [[0.0, 0.0], [0.1, 0.25], [0.3, 0.79], [0.3, 0.66], [0.4, 0.48], [0.5, 0.62], [0.6, 0.39], [0.9, 0.74], [1.7], [2.5, 0.7], [2.6, 0.63]], "other_bands'_tops_eV": ["3.00 (unfinished)"], "proposed_paths_that_gave_no_band": 1, "moved_with_spin": false, "rise_in_the_cell's_pressure_from_start_to_top_GPa": 1.3}}, {"cell": 3, "barrier_eV": {"PBEsol": 1.97, "RPBE": 1.97}, "end_over_start_eV": {"PBEsol": 0.26, "RPBE": 0.35}, "log10_of_the_hop's_rate_per_s": {"100 °C": {"r²SCAN": -15.8, "PBEsol": -13.7, "RPBE": -13.8, "spread": 2.1}, "400 °C": {"r²SCAN": -2.7, "PBEsol": -1.6, "RPBE": -1.6, "spread": 1.1}}, "host_settled_by_eV": {"r²SCAN": 0.17}, "in_r²SCAN": {"start's_distance_from_the_void_Å": 1.1, "at_the_start": {"neighbours": {"B": {"count": 6, "shortest_Å": 2.74, "mean_Å": 2.99}, "N": {"count": 7, "shortest_Å": 2.36, "mean_Å": 2.68}, "Ti": {"count": 8, "shortest_Å": 3.26, "mean_Å": 3.62}}, "charge_e": 1.9, "volume_Å³": 18.5, "moment_μB": 0.0, "cell's_moment_μB": 0.1}, "host_atoms_displaced_over_1_Å_at_the_start": {"N": 2, "Ti": 2}, "rise_in_the_cell's_pressure_on_insertion_GPa": 3.74, "estimated_change_at_a_relaxed_volume_eV": {"solution_energy": -0.29, "barrier": -0.15}, "at_the_top": {"neighbours": {"B": {"count": 6, "shortest_Å": 2.76, "mean_Å": 2.92}, "N": {"count": 8, "shortest_Å": 2.23, "mean_Å": 2.72}, "Ti": {"count": 7, "shortest_Å": 2.8, "mean_Å": 3.48}}, "charge_e": 1.76, "volume_Å³": 17.9, "moment_μB": 0.0}, "moving_most_across_the_top": "Ti, 2.8 Å from the guest", "at_the_end": {"neighbours": {"B": {"count": 5, "shortest_Å": 2.83, "mean_Å": 3.01}, "N": {"count": 7, "shortest_Å": 2.45, "mean_Å": 2.6}, "Ti": {"count": 10, "shortest_Å": 3.07, "mean_Å": 3.44}}, "charge_e": 1.82, "volume_Å³": 18.0, "moment_μB": 0.0}, "jump_Å": 2.9, "neighbours_left_behind": 13, "other_atoms_that_moved_over_1_Å": ["Ti 3.8", "Ti 2.0"], "band": [[0.0, 0.0], [0.2, 0.2], [0.3, 0.75], [0.6, 2.1], [0.7, 1.83], [0.6, 1.84], [0.5, 1.14], [1.1, 0.76], [1.7, 0.38], [2.6, 0.34], [2.9, 0.36]], "band's_warnings": ["neb_end_point"], "other_bands'_tops_eV": ["3.24"], "moved_with_spin": false, "rise_in_the_cell's_pressure_from_start_to_top_GPa": 0.9}}], "run_times": ["a search for paths on the learned potential PET-MAD-S 1.6 (121 atoms): 4,541 s on 16 vCPUs (AMD EPYC).", "r²SCAN relaxations and elastic bands in our DFT code, for a guest in a void, 9 runs (121 atoms): 19 to 55 s each on one H100.", "searches for saddles and their ends with a learned potential, and not DFT, 6 runs (121 atoms): 4 to 89 s each on one shared H100.", "searches for lower electronic states, and single points in r²SCAN, PBEsol and RPBE, in our DFT code, 8 runs (120 to 121 atoms): 32 to 103 s each on one H100.", "a search for paths on the learned potential PET-MAD-S 1.6 (121 atoms): 1,220 s on 4 vCPUs (AMD EPYC).", "r²SCAN relaxation of an element's crystal in our DFT code (4 atoms): 338 s on 8 vCPUs (AMD EPYC).", "PBEsol relaxation of an element's crystal in our DFT code (4 atoms): 19 s on 8 vCPUs (AMD EPYC).", "RPBE relaxation of an element's crystal in our DFT code (4 atoms): 20 s on 8 vCPUs (AMD EPYC).", "searches for lower electronic states, and single points in r²SCAN, PBEsol and RPBE, in our DFT code, 2 runs (120 atoms): 26 to 29 s each on one H200."]}